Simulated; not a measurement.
{"formula": "Cs3Ag2CdBr9", "space_group": "P-3m1", "property": "plasma frequency and Fermi velocity", "method": {"name": "r²SCAN+rVV10", "program": "The DFT code and BoltzTraP2 26.3.1", "known_error": "In our tests on 28 metals, its plasma frequencies missed the measured ones by 13% in the median and were mostly too high, most of all in the magnets Fe and FeSn, at 1.7 and 2.6 times the measured."}, "notes": ["BoltzTraP2 interpolated the bands from 60 irreducible k-points. The sums over the Fermi surface are at 300 K, without spin–orbit coupling. The plasma frequency is Drude's, unscreened. All electrons are taken to have one mean free path λ, which isn't calculated. Correlations that make electrons heavier are left out."], "caution": "The crystal's structure or ground state is in some doubt; see the notes after the results.", "values": {"plasma_frequency_eV": 1.65, "rms_fermi_velocity_1e5_m_per_s": 3.87, "resistivity_times_mean_free_path_1e-16_ohm_m2": 75.5, "lowest_plasma_frequency_eV": 1.43, "highest_plasma_frequency_eV": 1.76, "resistivity_times_mean_free_path_along_best_axis_1e-16_ohm_m2": 67.6, "resistivity_times_mean_free_path_along_worst_axis_1e-16_ohm_m2": 98.7}, "structure": {"cell": {"a": 7.653, "c": 9.383}, "sites": [["Cs", "1a", 0, 0, 0], ["Cs", "2d", "1/3", "2/3", 0.335], ["Ag", "2d", "1/3", "2/3", 0.8387], ["Cd", "1b", 0, 0, 0.5], ["Br", "3e", 0.5, 0, 0], ["Br", "6i", 0.1676, 0.8324, 0.6693]], "relaxed_in": "r²SCAN+rVV10", "starting_structure": "a calculated one from the Alexandria database"}, "ground_state": {"method": "r²SCAN+rVV10", "program": "dft", "energy_above_hull_meV_per_atom": 22, "magnetic_order": "none"}, "notes_on_the_results": {"notes": ["The plasma frequency is 1.76 eV in the ab plane and 1.43 along c, with a root mean square of 1.65. On their own k-mesh, these sums have 0.22 states per eV and atom at the Fermi level.", "The resistivity times λ is 67.6 × 10⁻¹⁶ Ω m² in the ab plane and 98.7 along c, with a harmonic mean of 75.5.", "The remaining notes are on the crystal's structure and ground state.", "The ground state's Fermi level lies about 0.5 eV below a gap of about 1.5 eV, with 2 holes between them for every 15 atoms.", "By the formula's charges, there are holes on its Ag or its anions, which r²SCAN+rVV10 may spread too far. So the real crystal may have moments or a gap, as most other salts with such holes do in our calculations."]}, "run_times": {"this_property": ["r²SCAN+rVV10 single point with band energies, 3 runs (15 atoms, 5×5×5 k-mesh): from 17 s (bands at 60 k-points) to 53 s (bands at 320 k-points) on 16 vCPUs (Intel Xeon), summing to 88 s.", "BoltzTraP2, band interpolation and Boltzmann transport, 2 runs (15 atoms, 4 bands): 2 s (60 irreducible k-points) and 3 s (24 irreducible k-points) on 4 vCPUs (AMD EPYC).", "Together these used 24 vCPU-minutes."]}}